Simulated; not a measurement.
{"formula": "PaSnBr6", "space_group": "C2/m", "property": "electric field gradients and quadrupole couplings", "method": {"name": "r²SCAN+rVV10", "program": "dft", "known_error": "In our tests on 74 crystals, none a known magnet or with a U, 83 quadrupole couplings lay typically 10% from the measured ones, but small ones can be far off, and in four salts with nearly degenerate d orbitals Fe's Mössbauer splittings were mostly 1.6 to 3 times too large."}, "notes": ["The gradients are for atoms at rest. Vzz is the tensor's principal value of largest size. A coupling is the size of eQVzz/h, for the isotope's tabulated quadrupole moment Q (Stone, IAEA, INDC(NDS)-0833, 2021). A site's number counts its element's sites in the structure's order.", "Spin–orbit coupling is left out, which can move the gradients at and beside Pa and Sn. In our tests it moved some heavy elements' by next to nothing, and Bi's in Bi₂Se₃ by over half.", "The gradients are those of the magnetic state, whose order, uneven filling of the orbitals or slight distortion can give a site a gradient or an asymmetry that the structure's symmetry forbids. Where it makes a site's atoms differ, the largest is given. An NQR line leaves out the hyperfine field of that order, which would split it.", "The remaining notes are on the crystal's structure and ground state.", "Few compounds of Pa have been made, so a missing competing phase is likelier than usual.", "A partly filled 5f shell has several states in r²SCAN, and a calculation can end in one that is up to 0.1 eV per atom above the lowest, with another gap and another ranking of the magnetic orders.", "r²SCAN puts the filled 5f levels of protactinium too high and the empty ones too low, so the real gap may be much wider than r²SCAN's, as it was by 1.5 to 2 eV in our tests of three dioxides.", "With spin–orbit coupling a gap in r²SCAN+rVV10 is usually too narrow, so it needn't be nearer the real one than the gap without.", "r²SCAN+rVV10 can choose the wrong magnetic order, or give one to a crystal that really has none."], "caution": "Some of these results are doubtful; see the notes after them.", "structure": {"cell": {"a": 7.171, "b": 11.615, "c": 7.13, "beta": 106.69}, "sites": [["Pa", "2a", 0, 0, 0], ["Sn", "2d", 0, 0.5, 0.5], ["Br", "4i", 0.2537, 0, 0.7684], ["Br", "8j", 0.2319, 0.1668, 0.2456]], "relaxed_in": "r²SCAN+rVV10", "starting_structure": "a calculated one from the Alexandria database"}, "values": {"sites": {"Pa": {"Vzz_1e21_V_per_m2": null}, "Sn": {"Vzz_1e21_V_per_m2": 4.61, "asymmetry": 0.48}, "Br1": {"Vzz_1e21_V_per_m2": 20.7, "asymmetry": 0.02, "Vzz_axis": "along its bonds to Pa and Sn", "isotope": "79Br", "quadrupole_coupling_size_MHz": 154, "highest_NQR_line_MHz": 77.1}, "Br2": {"Vzz_1e21_V_per_m2": -12.6, "asymmetry": 0.84, "Vzz_axis": "at 89° to its shortest bond (to Pa)", "isotope": "79Br", "quadrupole_coupling_size_MHz": 93.8, "highest_NQR_line_MHz": 52.1}}}, "ground_state": {"method": "r²SCAN+rVV10", "program": "dft", "energy_above_hull_meV_per_atom": 30, "magnetic_order": "antiferromagnetic", "kind_of_order_is_decided_in_this_method": false}, "notes_on_the_results": {"notes": ["In 10²¹ V/m², Vzz comes out as −9.44 (asymmetry 0.11) at Pa. That isn't given as a value, since the f shell may be partly filled, and this calculation can't be relied on for which of its orbitals are filled.", "By Löwdin's projections, Br1's p orbital along the axis of Vzz holds 1.62 electrons, and the two across it 1.85 each on average; Br2's p orbital along the axis of Vzz holds 1.85 electrons, and the two across it 1.71 each on average. These counts move charge from anions to cations, so they compare only between sites with like neighbours, and to about 0.03 electron. In our tests such counts followed large changes of a gradient, but not always those of about 10%.", "Where the asymmetry is near 1, Vzz's sign and axis say little.", "The remaining notes are on the crystal's structure and ground state.", "The ground state's moments on protactinium are the spins alone, without the orbital moments that spin–orbit coupling brings. The real moments on protactinium, and their order, may be quite different, or they may vanish.", "The magnetic order is undecided, since the lowest states are too close to rank with confidence.", "The gap depends on the order: in r²SCAN+rVV10 and on the same k-points, another state, with a net moment of 1.0 μB per formula unit, has a gap that is 0.13 eV narrower."]}, "run_times": {"this_property": ["r²SCAN+rVV10 single point with electric field gradients (16 atoms, 96 k-points, spin-polarised): 28 s on 16 vCPUs (AMD EPYC).", "r²SCAN+rVV10 single point (16 atoms, 96 k-points, spin-polarised): 27 s on 16 vCPUs (AMD EPYC).", "Together these used 15 vCPU-minutes."]}}